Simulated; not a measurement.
{"step": "MoO2Cl2* → MoOCl2* + O*", "covered_by": "Cl*, 6 in the cell, or 5.3 a nm²", "face": "Mo(110)", "about": "Part of a network of reactions for the thermal atomic layer deposition of Mo on itself. The slab was cut from the crystal at rev-vdW-DF2's lattice (a = 3.149 Å), and is 6.7 Å thick, with its lowest 50% of atoms held. In rev-vdW-DF2's tests of this slab with Cl, CO and an adatom, a finer k-mesh than the energies' moved an energy of adsorption by up to 0.03 eV (1.5%), a wider cell (where the site was the same) by 0.02 eV (0.8%), and more held layers by 0.02 eV (0.9%), where the percentages are of those energies' mean size. ", "method": "Plane-wave PAW DFT in our DFT code. rev-vdW-DF2 made the structures and vibrations, from starts that learned potentials proposed, and r²SCAN+rVV10, optB88-vdW and RPBE are single points on those structures. optB88-vdW is close kin to rev-vdW-DF2, so their agreement shows little. RPBE has no dispersion, so it binds large fragments too weakly, to the slab and to each other. A star marks what is adsorbed. Energies are electronic, with no zero-point energy unless they say so. PET-MAD ran with D3 dispersion. The slab is Mo64, with its lowest 32 atoms held, in a cell of 1.12 nm² by 22.5 Å, with a dipole correction. Its k-mesh is 2×2 shifted for structures and 3×3 for energies, which are extrapolated from a Gaussian smearing of 0.2 eV. Each energy had a search for lower electronic states. rev-vdW-DF2's also tested for a magnet, and the other methods have spin only where it found one. In a bond or a structure the slab's atoms are marked (s) and the layer's (l), and z is from the slab's highest atom under the layer alone. Atoms count as bonded within 1.22 times the sum of their covalent radii plus 0.1 Å, and hollows of different stacking aren't told apart. Wavenumbers are with the slab held still, so by the reduced mass the stretch of a bond to one of its atoms is too low, by up to about half where that atom is much the lighter. The layer is held still too, so the stretch of a heavy atom's bond to one of its light atoms can be several times too low. The layer's copies are spectators, and whatever the equation names is added to them. Every structure has that same count, which stay whole on the slab but are arranged anew, and its energy is taken against the layer alone, as its own search arranged it, which needn't be the lowest way. What is added can squeeze the spectators into the rest of a small cell, which can cost more than on a wide face at this coverage. Only a metal atom that is added, bare or in a complex, may bond to spectators, and not if one of its ligands is their like. Any other bond to one counts as another species, and so as another step. Whether such a layer would form, or last at a process's temperature, isn't tested here. Each reactant and product is at its lowest found, in a cell of its own with the whole layer. But MoO2Cl2* was sought by landing the free molecule, so a lower form may lie behind a barrier. A path may pass through such a form, and the values still count from the given one.", "the_layer_alone_in_rev-vdW-DF2": {"copies_by_their_bonds": {"Cl to 3 Mo": 6}}, "search": "The learned potential PET-MAD began 18 scans and 40 guesses with the bonds half made, tried tops in 64 further arrangements of the spectators, and refined the lowest. DFT tried 3 of its lowest paths, and a lower one may exist. Moves between sites, of the spectators too, are taken to be faster than the step.", "known_errors": ["Against 15 barriers of small molecules on Ru, Rh, Ir and NiAl, derived from measurements (three are those of functionals that match molecular beams, one of them RPBE), the mean absolute error was 0.41 eV (46% of the mean size) in rev-vdW-DF2, 0.50 (55%) in r²SCAN+rVV10, 0.35 (39%) in optB88-vdW and 0.16 (18%) in RPBE. On average rev-vdW-DF2 put the 7 from the gas 0.56 eV (77%) too low, the 5 splittings on the surface 0.29 eV (31%) too low and the 3 recombinations 0.28 eV (22%) too high. In rev-vdW-DF2, 29 differences between them of over 0.2 eV (0.87 on average) were 58% off, and 86% had the right sign. So rev-vdW-DF2 missed our pass mark (0.2 eV and 25%, with differences under 50% off and 85% right in sign). RPBE met it. Trends between faces are barely tested. No measured case had a halogen, a precursor or a large ligand, or was on Mo or a silicide.", "In all 26 whole reactions that were checked against tabulated enthalpies (of metal halides, carbonyls and RuO₄), all four methods put the way from the gaseous precursor to the film too far uphill, by a mean 1.6 to 1.9 eV a molecule (47% to 57% of the mean size). Their spread doesn't show this error, and how it's shared among the steps is unknown.", "That check is of clean faces. Among spectators only two values were checked, water's binding among O on Ru and CO's barrier to burning among O on Rh (with 0.44 of a layer, against the measured 0.5), and the mean absolute error was 0.18 eV (20% of the mean size) in rev-vdW-DF2, 0.33 (37%) in r²SCAN+rVV10, 0.18 (21%) in optB88-vdW and 0.27 (30%) in RPBE. These are too few for a pass.", "A lower arrangement may exist. A fragment that is no step's reactant has seldom had such a start.", "Of 161 random states and tops on covered faces, a search twice as long from another seed found one lower by over 0.1 eV for 29 (18%), by 1.12 eV at most, and only a higher one for 25. It found one for 1 of the 2 that had none.", "In 14 random cases with no spin in the narrower cells, VASP's r²SCAN+rVV10 gave the saddles' heights over their two ends within 0.008 eV of this program's on average (1.0% of their mean size), and 0.04 eV at worst."], "outcome": "The top is a saddle that was converged on DFT's forces, with a negative curvature along its mode. DFT relaxations from its two sides gave the structures before and after it. Those could stop at 0.05 eV/Å, so either may be a shelf and no true minimum.", "top_above_the_reactants_eV": {"covered": {"rev-vdW-DF2": 0.23, "r²SCAN+rVV10": 0.22, "optB88-vdW": 0.25, "RPBE": 0.11, "range": "0.14 eV, 69% of their mean size (0.03 eV without RPBE)"}, "clean": {"rev-vdW-DF2": 0.29, "r²SCAN+rVV10": 0.36, "optB88-vdW": 0.23, "RPBE": 0.07}}, "top_above_the_free_molecule_eV": {"covered": {"rev-vdW-DF2": -3.4, "r²SCAN+rVV10": -3.92, "optB88-vdW": -3.38, "RPBE": -1.25, "range": "2.67 eV, 89% of their mean size (0.54 eV without RPBE)", "signs": "agree"}, "clean": {"rev-vdW-DF2": -4.7, "r²SCAN+rVV10": -5.21, "optB88-vdW": -4.72, "RPBE": -2.8}}, "rise_of_the_top_from_the_clean_face_eV": {"rev-vdW-DF2": 1.3, "r²SCAN+rVV10": 1.29, "optB88-vdW": 1.34, "RPBE": 1.56, "range": "0.27 eV, 20% of their mean size (0.05 eV without RPBE)", "signs": "agree"}, "entrance": "PET-MAD pressed the molecule through the layer onto the slab and lifted it off in several ways, and DFT relaxed only the highest point of the lowest one or two, with the height of its centre held and springs that keep its bonds from stretching far, which can raise it. A point whose layer then moved by over 0.8 Å is passed over, so the easiest way in may be lower. It lay 3.7 Å from the slab, and at -0.34 eV against the free molecule in rev-vdW-DF2. So no clear barrier over the gas was seen, but the potential may hide one further in.", "rates": {"about": "By transition-state theory, at kT/h over the highest in free energy of the top and the two sides, with no tunnelling, diffusion or count of equivalent paths. Where two fragments meet, a constant is per site, and is to be multiplied by both coverages. The adsorbate's atoms vibrate harmonically on a rigid slab, with imaginary modes and those under 50 cm⁻¹ raised to that, which understates the entropy of what is loosely bound. They leave out the layer's own vibrations and the entropy of its arrangements. The products apart have no energy here, so no rise to them is counted.", "°C": [200, 300, 400], "forward": {"rev-vdW-DF2_zero_point_change_to_the_top_eV": -0.01, "rev-vdW-DF2_prefactor_over_the_top_at_300_°C_per_s": "3.7e+12", "log10_rate_constant_per_s": {"rev-vdW-DF2": [10.2, 10.6, 10.9], "r²SCAN+rVV10": [10.3, 10.7, 11.0], "optB88-vdW": [10.0, 10.4, 10.8], "RPBE": [11.5, 11.7, 11.8], "range": [1.5, 1.3, 1.0], "range_without_RPBE": [0.3, 0.3, 0.2]}}, "from_the_gas": {"about": "Of an ideal gas that is trapped at every collision, and then either leaves or takes this step, on 15 sites a nm². It assumes a free way to where the path begins, which may be a ready hole in the layer, so the real chance may be orders of magnitude lower.", "collisions_per_site_and_s_at_10_Pa": [5700.0, 5200.0, 4800.0], "log10_chance_per_collision_if_the_way_in_is_free": {"rev-vdW-DF2": [0.0, 0.0, 0.0], "r²SCAN+rVV10": [0.0, 0.0, 0.0], "optB88-vdW": [0.0, 0.0, 0.0], "RPBE": [0.0, 0.0, 0.0], "range": [0.0, 0.0, 0.0], "range_without_RPBE": [0.0, 0.0, 0.0]}}}, "in_rev-vdW-DF2": {"apart": {"MoO2Cl2*": "Mo to 4 Mo; Cl to 1 Mo; O to 3 Mo (×2)", "O*": "O to 3 Mo"}, "along_the_path": {"before": {"eV_against_the_top_on_the_structures_mesh": -0.1, "parting_Mo1–O4_Å": 2.2, "bonded": "Mo to 4 Mo; Cl to 1 Mo; O to 3 Mo; O to 2 Mo"}, "top": {"eV_against_the_top_on_the_structures_mesh": 0.0, "parting_Mo1–O4_Å": 2.75, "bonded": "Mo to 4 Mo; Cl to 1 Mo; O to 3 Mo; O to 2 Mo"}, "after": {"eV_against_the_top_on_the_structures_mesh": -0.04, "parting_Mo1–O4_Å": 3.15, "bonded": "Mo to 4 Mo; Cl to 1 Mo; O to 3 Mo; O to 2 Mo"}}, "at_the_top": {"bonds_to_the_slab_Å": {"Mo1–Mo(s)": [2.36, 2.93, 3.08, 3.21], "Cl3–Mo(s)": [2.55], "O4–Mo(s)": [2.05, 2.07, 2.08], "O5–Mo(s)": [2.08, 2.15]}, "own_bonds_Å": {"Mo1–Cl2": 2.3, "Mo1–Cl3": 2.37, "Mo1–O5": 1.92}, "bader_charge_e": -1.96, "bader_charges_e": {"Mo1": 1.21, "Cl2": -0.53, "Cl3": -0.53, "O4": -1.07, "O5": -1.03}, "work_function_eV": {"the_layer_alone": 4.61, "with_it": 5.08}, "wavenumbers_cm-1": "44i 60 69 95 125 180 205 298 310 327 359 384 411 479 580", "to_the_nearest_spectators_Å": ["O4–Cl(l) 2.93", "O5–Cl(l) 3.03", "O5–Cl(l) 3.16"], "structure_Å": "Mo1 0.00 0.00 1.95; Cl2 -1.11 -1.20 3.57; Cl3 2.18 -0.73 2.53; O4 -2.50 0.83 1.18; O5 0.11 1.88 1.61; Mo(s) -0.22 -0.95 -0.20; Mo(s) -1.15 1.82 -0.03; Mo(s) 2.42 -0.78 -0.01; Mo(s) 1.54 1.83 0.00; Mo(s) -2.83 -0.77 -0.06; Mo(s) -3.88 1.78 -0.05; Cl(l) -5.34 0.90 1.87; Cl(l) 3.00 2.75 1.88; Cl(l) -0.36 5.00 1.87"}}, "doubts": ["Some of these results are doubtful; see the notes after them."], "notes_on_the_results": {"doubts": ["In rev-vdW-DF2 1 of 6 starts of MoO2Cl2* didn't stay as they were. The lowest of those became MoO2Cl* + Cl*, 0.06 eV below the given state, which may be short-lived.", "On PET-MAD 9 of 56 starts of MoO2Cl2* broke up, so it may split where it reaches the slab, as most of those starts put it in a ready hole in the layer. Its state is only the lowest that stayed whole.", "On PET-MAD 51 of 64 starts of MoO2Cl2* on the clean face broke up, so it may split as it lands. Its state is only the lowest that stayed whole."]}, "run_times": ["a search for a fragment's layers with the learned potential PET-MAD (80 atoms): 1,005 s on 16 vCPUs (AMD EPYC).", "anneals by molecular dynamics, and relaxations with a learned potential, and not DFT (70 atoms): 75 s on one shared H100.", "relaxations with a learned potential, and not DFT (70 atoms): 1 s on one shared H100.", "rev-vdW-DF2 relaxation of a slab in our DFT code, 5 runs (70 atoms): 36 to 58 s each on 16 vCPUs (AMD EPYC).", "rev-vdW-DF2 single point on a slab in our DFT code, with a search for lower electronic states, 3 runs (70 to 75 atoms): 20 to 485 s each on 16 vCPUs (AMD EPYC).", "a search for a fragment's poses with the learned potential PET-MAD (69 atoms): 303 s on 16 vCPUs (AMD EPYC).", "a search for a step's saddles with the learned potential PET-MAD, 3 runs (69 to 75 atoms): 516 to 1,290 s each on 16 vCPUs (AMD EPYC).", "a search for a fragment's poses among spectators with the learned potential PET-MAD (75 atoms): 430 s on 16 vCPUs (AMD EPYC).", "rev-vdW-DF2 search for a saddle and its ends in our DFT code, with the learned potential PET-MAD choosing the steps (75 atoms): 1,396 s on 16 vCPUs (AMD EPYC).", "r²SCAN+rVV10 single point on a slab in our DFT code, with a search for lower electronic states, 2 runs (70 to 75 atoms): 107 to 212 s each on 16 vCPUs (AMD EPYC).", "optB88-vdW single point on a slab in our DFT code, with a search for lower electronic states, 2 runs (70 to 75 atoms): 40 to 74 s each on 16 vCPUs (AMD EPYC).", "RPBE single point on a slab in our DFT code, with a search for lower electronic states, 2 runs (70 to 75 atoms): 29 to 67 s each on 16 vCPUs (AMD EPYC).", "rev-vdW-DF2 force constants of an adsorbate by finite differences in our DFT code (75 atoms): 512 s on 16 vCPUs (AMD EPYC)."]}